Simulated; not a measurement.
{"formula": "BiAlRhO6", "space_group": "P-31c", "property": "magnetic ordering temperature, exchange couplings and magnons", "method": {"name": "r²SCAN linear response, with a classical Monte Carlo", "program": "The DFT code and UppASD 6.0.2"}, "notes": ["These values belong to the calculated collinear order, which may well not be the real one, and another order would have others.", "The spins are turned slightly, with all the electrons free to relax, and the energy is mapped on E = −Σ J e·e over pairs of unit vectors, so a positive J favours parallel spins.", "The Curie–Weiss temperature is much rougher than an ordering temperature, and can have the wrong sign where couplings compete.", "A coupling's neighbours are the number of such pairs that an atom of its first site has, on average.", "The values leave out spin–orbit coupling.", "The remaining notes are on the crystal's structure and ground state.", "Without a U, r²SCAN can turn an insulating oxide or halide with moments into a metal.", "The magnetic orders were compared without spin–orbit coupling, which is strong on Rh, and can change which is lowest.", "r²SCAN can give a metal moments that are too large, or that the real one lacks, and can choose the wrong order."], "caution": "Some of these results are doubtful; see the notes after them.", "values": {"curie_temperature_K": 119, "mean_field_temperature_K": 171, "curie_weiss_temperature_K": 171, "model_keeps_the_order": true, "magnon_bandwidth_meV": 130, "spin_wave_stiffness_meV_Å2": 211, "exchange_stiffness_pJ_per_m": 0.86, "mean_spins_with_what_they_induce_μB": {"Rh": 1.01}, "chief_couplings": [{"pair": "Rh–Rh", "distance_Å": 5.02, "neighbours": 6, "J_meV": 3.66}, {"pair": "Rh–Rh", "distance_Å": 5.39, "neighbours": 6, "J_meV": 5.26}, {"pair": "Rh–Rh", "distance_Å": 8.91, "neighbours": 6, "J_meV": -0.14}, {"pair": "Rh–Rh", "distance_Å": 8.91, "neighbours": 6, "J_meV": -0.06}, {"pair": "Rh–Rh", "distance_Å": 9.08, "neighbours": 2, "J_meV": -1.22}, {"pair": "Rh–Rh", "distance_Å": 10.03, "neighbours": 6, "J_meV": -0.26}, {"pair": "Rh–Rh", "distance_Å": 10.38, "neighbours": 6, "J_meV": -0.32}, {"pair": "Rh–Rh", "distance_Å": 10.38, "neighbours": 6, "J_meV": -0.22}]}, "structure": {"cell": {"a": 5.016, "c": 9.085}, "sites": [["Bi", "2b", 0, 0, 0], ["Al", "2c", "1/3", "2/3", 0.25], ["Rh", "2d", "2/3", "1/3", 0.25], ["O", "12i", 0.0102, 0.3634, 0.1346]], "relaxed_in": "r²SCAN", "starting_structure": "a calculated one from the Alexandria database"}, "ground_state": {"method": "r²SCAN", "program": "dft", "energy_above_hull_meV_per_atom": 81, "magnetic_order": "ferromagnetic"}, "notes_on_the_results": {"notes": ["An oxide or a halide without a gap is often a false metal, whose couplings can be far from the real crystal's.", "In this calculation it is a metal.", "All of one atom's couplings add up to: Rh +44.2 meV. The model fades them out between 12 and 24 Å, and each sum is of the faded ones, though the chief couplings are given whole.", "In the model this order is stable against every small turn, so no spiral, canting or other order lies lower.", "Moments this small change their size as they turn, which the model leaves out, so the temperatures may be wrong by a factor of two or more.", "The magnons are from linear spin-wave theory without anisotropy. The higher magnons would be broadened by the electrons' spin flips. The model holds these small moments at a fixed size, so its magnons may be far off.", "The response is on a k-mesh of 600 points, with a smearing of 0.1 eV.", "A metal's distant couplings converge slowly. In our test on 142 metals of up to 16 atoms, by the force theorem, a k-mesh 1.5 times as fine, with the couplings faded out by 36 Å, changed the mean-field temperature by a median 1%. It changed those stiffnesses and magnon speeds that we would give as values by a median 3%, and one in ten by over 14%, and it reversed the order's stability against small turns in 9 of the metals.", "The remaining notes are on the crystal's structure and ground state.", "The Rh ions lie on a symmetry axis and, by a rough count from the net moment, may have their d level partly filled. Uniform strains that split it led to no clearly lower state, but no run started from a Jahn–Teller distortion that alternates from ion to ion. So r²SCAN could have missed a gap that needs such a distortion, or an order of the orbitals or charges."]}, "run_times": {"this_property": ["r²SCAN single point (18 atoms, 75 k-points, spin-polarised, light settings): 9 s on 4 vCPUs (AMD EPYC).", "r²SCAN single point with exchange couplings (18 atoms, 600 k-points, spin-polarised): 7.9 min on 8 vCPUs (Intel Xeon).", "UppASD, classical Heisenberg Monte Carlo temperature scan with the model's ground state and spin waves (2 spins and 592 couplings per cell, supercells of some thousands of spins): 7.5 min on 2 vCPUs (AMD EPYC).", "Together these used 79 vCPU-minutes."]}}